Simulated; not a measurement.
{"formula": "C15H20O4", "space_group": "P2_1", "property": "relaxed structure and formation energy", "method": {"name": "r²SCAN+rVV10", "program": "dft", "known_error": "On molecular and organic crystals with hydrogen in our tests, none with a Hubbard U, it put 14 formation energies 0.1 eV per atom below their measured enthalpies, and made volumes 5% too small, on average. Its competing phases and elements may have used any of our builds. Put on one zero, their energies agreed within 0.13 meV per atom in nine of ten, but about one magnetic run in fifty ended in another state."}, "notes": ["The hull is built from a list of measured and predicted phases of these elements, in the same method. Most of those were relaxed by a learned potential and then loosely by DFT, which in a few left the potential's cell as it was.", "The formation energy leaves out zero-point energy, which matters with so much hydrogen.", "The cohesive energy is relative to free atoms, and not to free molecules.", "An organic compound can lie far above the hull and still keep, since its bonds change only over high barriers.", "The groups are judged by their atoms' distances, and leave out bonds to metals.", "A label such as C1 counts that element's sites, in the structure's order.", "The formation energy is relative to graphite, H₂ molecules and O₂ molecules.", "Our list of phases has no other structure of this formula, so none was compared.", "In a crystal of molecules, the gap in r²SCAN+rVV10 was typically 35 to 45% narrower than by G₀W₀ in our tests."], "values": {"formation_energy_eV_per_atom": -0.296, "energy_above_hull_meV_per_atom": 131, "cohesive_energy_eV_per_atom": 4.75, "band_gap_eV": 4.03, "gap_is_direct": true, "least_direct_gap_eV": 4.03, "density_g_per_cm3": 1.33, "volume_Å3_per_atom": 8.47, "magnetic_order": "none", "covalent_groups_of_non_metals_per_formula_unit": {"C15H20O4": 1}, "dimensions_of_bonding": 0, "is_polar": true, "nearest_neighbours_Å": {"H–O": 0.99, "C–H": 1.09, "C–O": 1.21, "C–C": 1.34}, "neighbours": {"C1": "2 O at 1.21 and 1.36 Å and 1 C at 1.48 Å", "C2 and C5": "3 C at 1.34 to 1.51 Å", "C3": "2 O at 1.38 and 1.46 Å and 2 C at 1.51 Å", "C4, C11 and C15": "3 H at 1.09 Å and 1 C at 1.48 to 1.53 Å", "C6, C7, C12 and C14": "2 H at 1.09 to 1.10 Å (107 to 109° apart) and 2 C at 1.48 to 1.56 Å (C–C–C 108 to 112°)", "C8 and C10": "1 H at 1.10 Å and 3 C at 1.50 to 1.57 Å", "C9": "4 C at 1.53 to 1.57 Å", "C13": "1 O at 1.23 Å and 2 C at 1.49 and 1.50 Å", "H1, H2, H3, H4, H5, H6, H7, H9, H10, H11, H12, H13, H14, H15, H16, H17, H18, H19 and H20": "1 C at 1.09 to 1.10 Å", "H8": "1 O at 0.99 Å, facing 1 O at 1.68 Å (O–H···O 172°)", "O1": "2 C at 1.36 and 1.46 Å (109° apart)", "O2 and O4": "1 C at 1.21 to 1.23 Å", "O3": "1 H at 0.99 Å and 1 C at 1.38 Å"}, "lowest_mixture_of_other_formulas": [{"formula": "CH4", "space_group": "I-43m", "share_of_atoms": 0.385, "formation_energy_eV_per_atom": -0.258, "structure_is_from": "the Materials Project"}, {"formula": "H2O", "space_group": "R-3", "share_of_atoms": 0.308, "formation_energy_eV_per_atom": -1.067, "structure_is_from": "the Materials Project"}, {"formula": "C", "share_of_atoms": 0.308}], "energy_above_that_mixture_meV_per_atom": 131}, "structure": {"cell": {"a": 7.321, "b": 12.657, "c": 8.013, "beta": 117.11}, "sites": [["C", "2a", 0.0059, 0, 0.1615], ["C", "2a", 0.0486, 0.391, 0.9095], ["C", "2a", 0.0478, 0.4065, 0.6192], ["C", "2a", 0.0697, 0.3592, 0.0957], ["C", "2a", 0.08, 0.336, 0.7821], ["C", "2a", 0.1547, 0.2271, 0.7828], ["C", "2a", 0.2397, 0.4111, 0.5932], ["C", "2a", 0.3017, 0.2979, 0.5767], ["C", "2a", 0.3515, 0.2288, 0.7547], ["C", "2a", 0.4013, 0.1157, 0.7151], ["C", "2a", 0.451, 0.0388, 0.8765], ["C", "2a", 0.424, 0.6145, 0.3396], ["C", "2a", 0.4756, 0.2933, 0.5268], ["C", "2a", 0.4688, 0.6852, 0.5098], ["C", "2a", 0.47, 0.7761, 0.0726], ["H", "2a", 0.0373, 0.1823, 0.6655], ["H", "2a", 0.0534, 0.8922, 0.879], ["H", "2a", 0.0704, 0.2735, 0.11], ["H", "2a", 0.1826, 0.1859, 0.9118], ["H", "2a", 0.1716, 0.2586, 0.461], ["H", "2a", 0.2134, 0.3908, 0.2056], ["H", "2a", 0.2043, 0.4557, 0.4656], ["H", "2a", 0.2366, 0.8695, 0.5314], ["H", "2a", 0.2635, 0.0865, 0.5943], ["H", "2a", 0.3276, 0.0331, 0.917], ["H", "2a", 0.279, 0.6379, 0.2208], ["H", "2a", 0.3621, 0.4525, 0.71], ["H", "2a", 0.339, 0.6894, 0.5418], ["H", "2a", 0.3295, 0.7787, 0.0881], ["H", "2a", 0.3981, 0.1528, 0.368], ["H", "2a", 0.4045, 0.5336, 0.3755], ["H", "2a", 0.4729, 0.9603, 0.8325], ["H", "2a", 0.4075, 0.5608, 0], ["H", "2a", 0.4383, 0.7297, 0.9475], ["H", "2a", 0.4968, 0.3563, 0.9541], ["O", "2a", 0.003, 0.5096, 0.6733], ["O", "2a", 0.0501, 0.0742, 0.0912], ["O", "2a", 0.1128, 0.8761, 0.5502], ["O", "2a", 0.4339, 0.8736, 0.4794]], "relaxed_in": "r²SCAN+rVV10", "before_relaxation": {"source": "a measured one from the Crystallography Open Database", "space_group": "P2_1", "cell": {"a": 7.432, "b": 13.01, "c": 8.161, "beta": 115.47}, "sites": [["C", "2a", 0.004, 0, 0.1676], ["C", "2a", 0.0446, 0.3943, 0.9039], ["C", "2a", 0.0459, 0.403, 0.6203], ["C", "2a", 0.0605, 0.3676, 0.0881], ["C", "2a", 0.0741, 0.3379, 0.7832], ["C", "2a", 0.1433, 0.2302, 0.7863], ["C", "2a", 0.2352, 0.403, 0.5922], ["C", "2a", 0.2941, 0.2919, 0.5819], ["C", "2a", 0.3368, 0.2278, 0.7565], ["C", "2a", 0.3811, 0.1156, 0.7208], ["C", "2a", 0.42, 0.0427, 0.879], ["C", "2a", 0.4458, 0.6099, 0.3333], ["C", "2a", 0.4676, 0.2841, 0.5325], ["C", "2a", 0.4784, 0.6775, 0.4971], ["C", "2a", 0.4898, 0.7735, 0.0782], ["H", "2a", 0.0398, 0.1908, 0.6916], ["H", "2a", 0.0521, 0.8952, 0.8982], ["H", "2a", 0.0626, 0.2942, 0.1012], ["H", "2a", 0.1691, 0.1989, 0.9021], ["H", "2a", 0.18, 0.2595, 0.483], ["H", "2a", 0.181, 0.3962, 0.1793], ["H", "2a", 0.2125, 0.4389, 0.4808], ["H", "2a", 0.213, 0.8552, 0.518], ["H", "2a", 0.2623, 0.0903, 0.6173], ["H", "2a", 0.3114, 0.0466, 0.9128], ["H", "2a", 0.3241, 0.6311, 0.2312], ["H", "2a", 0.3411, 0.438, 0.6924], ["H", "2a", 0.3578, 0.679, 0.5153], ["H", "2a", 0.3697, 0.7688, 0.0947], ["H", "2a", 0.4156, 0.1488, 0.3947], ["H", "2a", 0.4287, 0.5391, 0.3615], ["H", "2a", 0.4315, 0.9736, 0.8431], ["H", "2a", 0.4585, 0.5619, 0.0195], ["H", "2a", 0.4734, 0.736, 0.9713], ["H", "2a", 0.4827, 0.3443, 0.9352], ["O", "2a", 0.0045, 0.505, 0.6681], ["O", "2a", 0.0421, 0.0743, 0.1018], ["O", "2a", 0.1082, 0.8724, 0.5406], ["O", "2a", 0.444, 0.86, 0.4801]]}}, "measured": ["Measured at an unlisted temperature: a = 7.432 Å, b = 13.010 Å, c = 8.161 Å and β = 115.47° (Acta Crystallographica E, 2009; COD 2223410). The relaxed volume is 7.2% smaller. In the measured cell, the relaxed fractional coordinates put every atom but H within 0.26 Å of its measured place, and every H within 0.41 Å. A measured place of H is often rough, above all where it was found with X-rays, which hardly see H and put it too near the atom that it is bonded to."], "notes_on_the_results": {"notes": ["DFT reaches this structure both by itself and after a learned potential has taken the relaxation's first steps. No distortion of lower symmetry was looked for, except any that an order of spins or orbitals brings, so the crystal may be unstable against one.", "Its volume ends 7% smaller than in the measured structure from which it began. The calculation leaves out thermal and zero-point expansion.", "The strongest bonds, judged by their lengths, form separate C₁₅H₂₀O₄ groups, and the shortest contact between those is H–O at 1.68 Å. Between atoms other than H it is O–O at 2.66 Å.", "No moments survive from a start with parallel spins.", "The band gap is direct, at the zone-boundary point k = (0.5, 0, 0). Here k is in the reciprocal axes of the conventional cell."]}, "run_times": {"relaxation_and_ground_state": ["The learned potential PET-MAD, first guess at the structure, which DFT may not use (78 atoms): 73 s on 4 vCPUs (AMD EPYC).", "r²SCAN+rVV10 single point, 2 runs (78 atoms, 20 k-points, spin-polarised): 13 to 14 s each on 16 vCPUs (AMD EPYC).", "r²SCAN+rVV10 relaxation, 3 runs (78 atoms): from 17 s (12 k-points, 11 steps) to 36 s (20 k-points, 14 steps) on 16 vCPUs (AMD EPYC), summing to 71 s.", "r²SCAN+rVV10 single point with band energies, 3 runs (78 atoms, 18 k-points): from 16 s (bands at 29 k-points) to 63 s (bands at 69 k-points) on 16 vCPUs, summing to 1.8 min.", "Together these used 59 vCPU-minutes."]}}